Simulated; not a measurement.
{"step": "HCHO* → CH2* + O*", "covered_by": "F*, 12 in the cell, or 11.8 a nm²", "face": "Ru(0001)", "about": "Part of a network of reactions for the thermal atomic layer deposition of Ru on itself. The slab was cut from the crystal at rev-vdW-DF2's lattice (a = 2.711, c = 4.276 Å), and is 6.4 Å thick, with its lowest 50% of atoms held. In rev-vdW-DF2's tests of this slab with Cl, CO and an adatom, a finer k-mesh than the energies' moved an energy of adsorption by up to 0.01 eV (0.5%), a wider cell (where the site was the same) by 0.01 eV (0.6%), and more held layers by 0.07 eV (3.3%), where the percentages are of those energies' mean size.", "method": "Plane-wave PAW DFT in our DFT code. rev-vdW-DF2 made the structures and vibrations, from starts that learned potentials proposed, and r²SCAN+rVV10, optB88-vdW and RPBE are single points on those structures. optB88-vdW is close kin to rev-vdW-DF2, so their agreement shows little. RPBE has no dispersion, so it binds large fragments too weakly, to the slab and to each other. A star marks what is adsorbed. Energies are electronic, with no zero-point energy unless they say so. PET-MAD ran with D3 dispersion. The slab is Ru64, with its lowest 32 atoms held, in a cell of 1.02 nm² by 22.5 Å, with a dipole correction. Its k-mesh is 2×2 shifted for structures and 3×3 shifted for energies, which are extrapolated from a Gaussian smearing of 0.2 eV. Each energy had a search for lower electronic states. rev-vdW-DF2's also tested for a magnet, and the other methods have spin only where it found one. In a bond or a structure the slab's atoms are marked (s) and the layer's (l), and z is from the slab's highest atom under the layer alone. Atoms count as bonded within 1.22 times the sum of their covalent radii plus 0.1 Å, and hollows of different stacking aren't told apart. Wavenumbers are with the slab held still, so by the reduced mass the stretch of a bond to one of its atoms is too low, by up to about half where that atom is much the lighter. The layer is held still too, so the stretch of a heavy atom's bond to one of its light atoms can be several times too low. The layer's copies are spectators, and whatever the equation names is added to them. Every structure has that same count, which stay whole on the slab but are arranged anew, and its energy is taken against the layer alone, as its own search arranged it, which needn't be the lowest way. What is added can squeeze the spectators into the rest of a small cell, which can cost more than on a wide face at this coverage. Only a metal atom that is added, bare or in a complex, may bond to spectators, and not if one of its ligands is their like. Any other bond to one counts as another species, and so as another step. Whether such a layer would form, or last at a process's temperature, isn't tested here. Each reactant and product is at its lowest found, in a cell of its own with the whole layer.", "the_layer_alone_in_rev-vdW-DF2": {"copies_by_their_bonds": {"F to 3 Ru": 8, "F to 1 Ru": 4}}, "search": "The learned potential PET-MAD began 18 scans and 40 guesses with the bonds half made, tried tops in 112 further arrangements of the spectators, and refined the lowest. Another search began from a low pose of HCHO* that DFT had relaxed, and DFT also tried pulling that apart. DFT tried only the lowest few paths, and a lower one may exist. Moves between sites, of the spectators too, are taken to be faster than the step.", "known_errors": ["Against 15 barriers of small molecules on Ru, Rh, Ir and NiAl, derived from measurements (three are those of functionals that match molecular beams, one of them RPBE), the mean absolute error was 0.41 eV (46% of the mean size) in rev-vdW-DF2, 0.50 (55%) in r²SCAN+rVV10, 0.35 (39%) in optB88-vdW and 0.16 (18%) in RPBE. On average rev-vdW-DF2 put the 7 from the gas 0.56 eV (77%) too low, the 5 splittings on the surface 0.29 eV (31%) too low and the 3 recombinations 0.28 eV (22%) too high. In rev-vdW-DF2, 29 differences between them of over 0.2 eV (0.87 on average) were 58% off, and 86% had the right sign. So rev-vdW-DF2 missed our pass mark (0.2 eV and 25%, with differences under 50% off and 85% right in sign). RPBE met it. Trends between faces are barely tested. No measured case had a halogen, a precursor or a large ligand, or was on Mo or a silicide.", "That check is of clean faces. Among spectators only two values were checked, water's binding among O on Ru and CO's barrier to burning among O on Rh (with 0.44 of a layer, against the measured 0.5), and the mean absolute error was 0.18 eV (20% of the mean size) in rev-vdW-DF2, 0.33 (37%) in r²SCAN+rVV10, 0.18 (21%) in optB88-vdW and 0.27 (30%) in RPBE. These are too few for a pass.", "A lower arrangement may exist. A fragment that is no step's reactant has seldom had such a start.", "Of 161 random states and tops on covered faces, a search twice as long from another seed found one lower by over 0.1 eV for 29 (18%), by 1.12 eV at most, and only a higher one for 25. It found one for 1 of the 2 that had none.", "In 14 random cases with no spin in the narrower cells, VASP's r²SCAN+rVV10 gave the saddles' heights over their two ends within 0.008 eV of this program's on average (1.0% of their mean size), and 0.04 eV at worst."], "outcome": "The top is a saddle that was converged on DFT's forces, with a negative curvature along its mode. DFT relaxations from its two sides gave the structures before and after it. Those could stop at 0.05 eV/Å, so either may be a shelf and no true minimum.", "top_above_the_reactants_eV": {"covered": {"rev-vdW-DF2": 2.12, "r²SCAN+rVV10": 2.12, "optB88-vdW": 2.19, "RPBE": 2.54, "range": "0.42 eV, 19% of their mean size (0.07 eV without RPBE)"}, "clean": {"rev-vdW-DF2": 0.83, "r²SCAN+rVV10": 0.89, "optB88-vdW": 0.82, "RPBE": 0.85}}, "top_above_the_free_molecule_eV": {"covered": {"rev-vdW-DF2": 0.93, "r²SCAN+rVV10": 0.84, "optB88-vdW": 0.95, "RPBE": 2.11, "range": "1.27 eV, 105% of their mean size (0.11 eV without RPBE)", "signs": "agree"}, "clean": {"rev-vdW-DF2": -0.56, "r²SCAN+rVV10": -0.72, "optB88-vdW": -0.54, "RPBE": 0.26}}, "top_above_the_products_eV": {"covered": {"rev-vdW-DF2": 1.5, "r²SCAN+rVV10": 1.57, "optB88-vdW": 1.37, "RPBE": 1.41, "range": "0.20 eV, 14% of their mean size (0.20 eV without RPBE)"}, "clean": {"rev-vdW-DF2": 2.01, "r²SCAN+rVV10": 2.24, "optB88-vdW": 1.9, "RPBE": 1.87}}, "reaction_energy_eV": {"covered": {"rev-vdW-DF2": 0.62, "r²SCAN+rVV10": 0.55, "optB88-vdW": 0.82, "RPBE": 1.13, "range": "0.58 eV, 74% of their mean size (0.27 eV without RPBE)", "signs": "agree"}, "clean": {"rev-vdW-DF2": -1.17, "r²SCAN+rVV10": -1.35, "optB88-vdW": -1.08, "RPBE": -1.02}}, "rise_of_the_top_from_the_clean_face_eV": {"rev-vdW-DF2": 1.49, "r²SCAN+rVV10": 1.56, "optB88-vdW": 1.49, "RPBE": 1.85, "range": "0.36 eV, 23% of their mean size (0.07 eV without RPBE)", "signs": "agree"}, "rates": {"about": "By transition-state theory, at kT/h over the highest in free energy of the top and the two sides, with no tunnelling, diffusion or count of equivalent paths. Where two fragments meet, a constant is per site, and is to be multiplied by both coverages. The adsorbate's atoms vibrate harmonically on a rigid slab, with imaginary modes and those under 50 cm⁻¹ raised to that, which understates the entropy of what is loosely bound. They leave out the layer's own vibrations and the entropy of its arrangements.", "°C": [200, 300, 400], "forward": {"rev-vdW-DF2_zero_point_change_to_the_top_eV": -0.08, "rev-vdW-DF2_prefactor_over_the_top_at_300_°C_per_s": "9.4e+11", "log10_rate_constant_per_s": {"rev-vdW-DF2": [-9.8, -6.0, -3.3], "r²SCAN+rVV10": [-9.8, -6.0, -3.3], "optB88-vdW": [-10.5, -6.6, -3.8], "RPBE": [-14.2, -9.7, -6.4], "range": [4.4, 3.7, 3.1], "range_without_RPBE": [0.7, 0.6, 0.5]}}, "backward": {"rev-vdW-DF2_zero_point_change_to_the_top_eV": 0.01, "rev-vdW-DF2_prefactor_over_the_top_at_300_°C_per_s": "1.3e+13", "log10_rate_constant_per_s": {"rev-vdW-DF2": [-3.0, -0.2, 1.8], "r²SCAN+rVV10": [-3.7, -0.8, 1.4], "optB88-vdW": [-1.6, 1.0, 2.8], "RPBE": [-2.1, 0.6, 2.5], "range": [2.1, 1.8, 1.4], "range_without_RPBE": [2.1, 1.8, 1.4]}}, "from_the_gas": {"about": "Of an ideal gas that is trapped at every collision, and then either leaves or takes this step, on 15 sites a nm². It assumes a free way to where the path begins, which may be a ready hole in the layer, so the real chance may be orders of magnitude lower.", "collisions_per_site_and_s_at_10_Pa": [15000.0, 13000.0, 12000.0], "log10_chance_per_collision_if_the_way_in_is_free": {"rev-vdW-DF2": [-14.6, -12.8, -11.4], "r²SCAN+rVV10": [-13.7, -12.0, -10.8], "optB88-vdW": [-14.8, -12.9, -11.6], "RPBE": [-27.2, -23.2, -20.3], "range": [13.5, 11.2, 9.5], "range_without_RPBE": [1.1, 0.9, 0.8]}}}, "in_rev-vdW-DF2": {"apart": {"HCHO*": "O to 1 Ru", "CH2*": "C to 3 Ru; H to 1 Ru", "O*": "O to 3 Ru"}, "along_the_path": {"before": {"eV_against_the_top_on_the_structures_mesh": -0.89, "parting_C1–O4_Å": 1.35, "bonded": "C to 1 Ru; O to 3 Ru"}, "top": {"eV_against_the_top_on_the_structures_mesh": 0.0, "parting_C1–O4_Å": 2.08, "bonded": "C to 1 Ru; O to 3 Ru"}, "after": {"eV_against_the_top_on_the_structures_mesh": -0.96, "parting_C1–O4_Å": 3.03, "bonded": "C to 3 Ru; O to 3 Ru"}}, "at_the_top": {"bonds_to_the_slab_Å": {"C1–Ru(s)": [1.97], "O4–Ru(s)": [1.99, 1.99, 2.05]}, "own_bonds_Å": {"C1–H2": 1.1, "C1–H3": 1.1}, "bader_charge_e": -0.54, "bader_charges_e": {"C1": -0.11, "H2": 0.15, "H3": 0.19, "O4": -0.77}, "work_function_eV": {"the_layer_alone": 7.5, "with_it": 7.27}, "wavenumbers_cm-1": "278i 232 334 346 438 468 574 718 982 1299 2957 3089", "to_the_nearest_spectators_Å": ["H3–F(l) 2.04", "H2–F(l) 2.36", "O4–F(l) 2.76"], "structure_Å": "C1 0.00 0.00 1.98; H2 0.94 -0.08 2.55; H3 -0.94 0.01 2.55; O4 -0.06 -1.90 1.14; Ru(s) -0.05 -0.19 0.02; Ru(s) 1.40 -2.62 0.00; Ru(s) -1.52 -2.66 0.02; F(l) -2.83 -0.32 1.85; F(l) 2.63 1.24 1.57; F(l) 2.66 -1.76 1.59"}}, "run_times": ["a search for a fragment's layers with the learned potential PET-MAD (88 atoms): 1,569 s on 16 vCPUs (AMD EPYC).", "anneals by molecular dynamics, and relaxations with a learned potential, and not DFT (76 atoms): 120 s on one shared H100.", "relaxations with a learned potential, and not DFT (76 atoms): 2 s on one shared H100.", "rev-vdW-DF2 relaxation of a slab in our DFT code, 4 runs (76 atoms): 44 to 110 s each on 16 vCPUs (AMD EPYC).", "rev-vdW-DF2 single point on a slab in our DFT code, with a search for lower electronic states, 3 runs (76 to 80 atoms): 32 to 420 s each on 16 vCPUs (AMD EPYC, Intel Xeon).", "a search for a fragment's poses with the learned potential PET-MAD (68 atoms): 86 s on 16 vCPUs (AMD EPYC).", "a search for a step's saddles with the learned potential PET-MAD, 3 runs (68 to 80 atoms): 395 to 1,947 s each on 16 vCPUs (AMD EPYC, Intel Xeon).", "a search for a fragment's poses among spectators with the learned potential PET-MAD (80 atoms): 429 s on 16 vCPUs (Intel Xeon).", "rev-vdW-DF2 search for a saddle and its ends in our DFT code, with the learned potential PET-MAD choosing the steps, 3 runs (80 atoms): 916 to 2,874 s each on 16 vCPUs (Intel Xeon).", "r²SCAN+rVV10 single point on a slab in our DFT code, with a search for lower electronic states, 2 runs (76 to 80 atoms): 122 to 535 s each on 16 vCPUs (AMD EPYC, Intel Xeon).", "optB88-vdW single point on a slab in our DFT code, with a search for lower electronic states, 2 runs (76 to 80 atoms): 39 to 92 s each on 16 vCPUs (AMD EPYC, Intel Xeon).", "RPBE single point on a slab in our DFT code, with a search for lower electronic states, 2 runs (76 to 80 atoms): 35 to 67 s each on 16 vCPUs (AMD EPYC, Intel Xeon).", "rev-vdW-DF2 force constants of an adsorbate by finite differences in our DFT code (80 atoms): 358 s on 16 vCPUs (AMD EPYC)."]}